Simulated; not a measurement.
{"fragment": "AlH(CH3)", "formula": "AlCH4", "covered_by": "I*, 10 in the cell, or 6.8 a nm²", "face": "θ-CuAl₂(001)", "about": "Part of a network of reactions for the thermal atomic layer deposition of CuAl2 on itself. The slab was cut from the crystal at rev-vdW-DF2's lattice (a = 6.044, c = 4.870 Å), and is 7.1 Å thick, with its lowest 55% of atoms held and Al outermost. In rev-vdW-DF2 it had the lowest surface energy of 29 endings of 9 low-index faces that aren't polar, each in its smallest cell, at chemical potentials midway between those of the film's equilibria with its two neighbouring solids. In rev-vdW-DF2's tests of this slab with Cl, CO and an adatom, a finer k-mesh than the energies' moved an energy of adsorption by up to 0.07 eV (5.8%), a wider cell (where the site was the same) by 0.02 eV (1.8%), and more held layers by 0.10 eV (8.0%), where the percentages are of those energies' mean size. The film is taken to be this form of the crystal, though it may grow in another, or be amorphous.", "method": "Plane-wave PAW DFT in our DFT code. rev-vdW-DF2 made the structures and vibrations, from starts that learned potentials proposed, and r²SCAN+rVV10, optB88-vdW and RPBE are single points on those structures. optB88-vdW is close kin to rev-vdW-DF2, so their agreement shows little. RPBE has no dispersion, so it binds large fragments too weakly, to the slab and to each other. A star marks what is adsorbed. Energies are electronic, with no zero-point energy unless they say so. PET-MAD ran with D3 dispersion. The slab is Al64Cu24, with its lowest 48 atoms held, in a cell of 1.46 nm² by 25 Å, with a dipole correction. Its k-mesh is 3×3 for structures and 3×3 for energies, which are extrapolated from a Gaussian smearing of 0.2 eV. Each energy had a search for lower electronic states. rev-vdW-DF2's also tested for a magnet, and the other methods have spin only where it found one. In a bond or a structure the slab's atoms are marked (s) and the layer's (l), and z is from the slab's highest atom under the layer alone. Atoms count as bonded within 1.22 times the sum of their covalent radii plus 0.1 Å, and hollows of different stacking aren't told apart. Wavenumbers are with the slab held still, so by the reduced mass the stretch of a bond to one of its atoms is too low, by up to about half where that atom is much the lighter. The layer is held still too, so the stretch of a heavy atom's bond to one of its light atoms can be several times too low. The layer's copies are spectators, and whatever the equation names is added to them. Every structure has that same count, which stay whole on the slab but are arranged anew, and its energy is taken against the layer alone, as its own search arranged it, which needn't be the lowest way. What is added can squeeze the spectators into the rest of a small cell, which can cost more than on a wide face at this coverage. Only a metal atom that is added, bare or in a complex, may bond to spectators, and not if one of its ligands is their like. Any other bond to one counts as another species, and so as another step. Whether such a layer would form, or last at a process's temperature, isn't tested here.", "the_layer_alone_in_rev-vdW-DF2": {"copies_by_their_bonds": {"I to 1 Al": 5, "I to 2 Al": 3, "I to 3 Al": 2}}, "known_errors": ["Against 9 binding energies of H, O and small molecules on Ru, Rh and Ir, derived from measurements, the mean absolute error was 0.33 eV (29% of the mean size) in rev-vdW-DF2, 0.49 (43%) in r²SCAN+rVV10, 0.33 (29%) in optB88-vdW and 0.29 (25%) in RPBE. In rev-vdW-DF2, all of them were too strong. RPBE's error is mostly that of NH₃ and two alkanes, which it binds too weakly or not at all. In rev-vdW-DF2, 7 differences between them of over 0.2 eV (0.61 on average) were 25% off, and 100% had the right sign. So rev-vdW-DF2 missed our pass mark (0.2 eV and 25%, with differences under 50% off and 85% right in sign). Trends between faces are barely tested. No measured case had a halogen, a precursor or a large ligand, or was on Mo or a compound.", "In all 26 whole reactions that were checked against tabulated enthalpies (of metal halides, carbonyls and RuO₄), all four methods put the way from the gaseous precursor to the film too far uphill, by a mean 1.6 to 1.9 eV a molecule (47% to 57% of the mean size). Their spread doesn't show this error, and how it's shared among the steps is unknown.", "That check is of clean faces. Among spectators only two values were checked, water's binding among O on Ru and CO's barrier to burning among O on Rh (with 0.44 of a layer, against the measured 0.5), and the mean absolute error was 0.18 eV (20% of the mean size) in rev-vdW-DF2, 0.33 (37%) in r²SCAN+rVV10, 0.18 (21%) in optB88-vdW and 0.27 (30%) in RPBE. These are too few for a pass.", "A lower arrangement may exist. A fragment that is no step's reactant has seldom had such a start.", "Of 161 random states and tops on covered faces, a search twice as long from another seed found one lower by over 0.1 eV for 29 (18%), by 1.12 eV at most, and only a higher one for 25. It found one for 1 of the 2 that had none.", "In 14 random cases with no spin in the narrower cells, VASP's r²SCAN+rVV10 gave the saddles' heights over their two ends within 0.008 eV of this program's on average (1.0% of their mean size), and 0.04 eV at worst."], "search": "The learned potential PET-MAD relaxed 120 starts, and then 192 changes to the lowest. Some were set aside, as a spectator rose out of contact with the slab (30 starts); one of the slab's atoms left its site (3 starts); it broke up (2 starts). Another learned potential relaxed the lowest again. DFT relaxed 5 of the proposed structures.", "reaction": "Al(solid) + CH4(g) → AlH(CH3)*", "its_energy_eV": {"covered": {"rev-vdW-DF2": -0.33, "r²SCAN+rVV10": -0.3, "optB88-vdW": -0.52, "RPBE": 0.22, "range": "0.74 eV, 216% of their mean size (0.22 eV without RPBE)", "signs": "differ, but only by RPBE's"}, "clean": {"rev-vdW-DF2": 0.0, "r²SCAN+rVV10": 0.04, "optB88-vdW": -0.22, "RPBE": 0.23}}, "rise_from_the_clean_face_eV": {"rev-vdW-DF2": -0.33, "r²SCAN+rVV10": -0.34, "optB88-vdW": -0.3, "RPBE": 0.0, "range": "0.34 eV, 140% of their mean size (0.04 eV without RPBE)", "signs": "too near zero to tell"}, "in_rev-vdW-DF2": {"bonded": "H to 1 Al; Al to a spectator's I (×3)", "bonded_on_the_clean_face": "Al to 3 Al; H to 1 Al", "bonds_to_the_slab_Å": {"H6–Al(s)": [1.75]}, "own_bonds_Å": {"Al1–C2": 1.96, "C2–H3": 1.1, "C2–H4": 1.1, "C2–H5": 1.1, "Al1–H6": 1.67}, "bader_charge_e": 0.62, "bader_charges_e": {"Al1": 2.12, "C2": -0.71, "H3": 0.01, "H4": 0.01, "H5": 0.02, "H6": -0.83}, "work_function_eV": {"the_layer_alone": 4.96, "with_it": 4.74}, "wavenumbers_cm-1": "96 117 147 153 182 227 525 626 669 686 767 1173 1395 1397 1725 2935 3014 3027", "to_the_nearest_spectators_Å": ["Al1–I(l) 2.64", "Al1–I(l) 2.74", "Al1–I(l) 3.07"], "structure_Å": "Al1 0.00 0.00 2.90; C2 0.23 -0.80 4.67; H3 0.74 -0.08 5.33; H4 -0.74 -1.06 5.12; H5 0.85 -1.71 4.60; H6 0.16 -0.51 1.32; Al(s) -0.49 -0.68 -0.30; I(l) 0.35 2.60 2.65; I(l) -2.72 0.21 2.60; I(l) 3.04 0.01 2.50"}, "notes": ["AlH(CH3)* is bound differently on the clean face (Al to 3 Al; H to 1 Al), so the two faces' values are of unlike states."], "notes_on_the_results": {"doubts": ["AlH(CH3)*, with the layer, moves an atom of the slab by about 0.93 Å, so it doesn't simply lie on the face as that was cut."]}, "run_times": ["a search for a fragment's layers with the learned potential PET-MAD (104 atoms): 2,103 s on 16 vCPUs (AMD EPYC).", "anneals by molecular dynamics, and relaxations with a learned potential, and not DFT (98 atoms): 121 s on one shared H100.", "relaxations with a learned potential, and not DFT, 2 runs (98 to 104 atoms): 1 to 3 s each on one shared H100.", "rev-vdW-DF2 relaxation of a slab in our DFT code, 10 runs (98 to 104 atoms): 152 to 379 s each on 16 vCPUs (AMD EPYC, Intel Xeon).", "rev-vdW-DF2 single point on a slab in our DFT code, with a search for lower electronic states, 4 runs (98 to 104 atoms): 34 to 522 s each on 16 vCPUs (AMD EPYC).", "a search for a fragment's poses with the learned potential PET-MAD (94 atoms): 311 s on 16 vCPUs (AMD EPYC).", "a search for a fragment's poses among spectators with the learned potential PET-MAD (104 atoms): 1,318 s on 16 vCPUs (AMD EPYC).", "r²SCAN+rVV10 single point on a slab in our DFT code, with a search for lower electronic states, 2 runs (98 to 104 atoms): 141 to 183 s each on 16 vCPUs (AMD EPYC).", "optB88-vdW single point on a slab in our DFT code, with a search for lower electronic states, 2 runs (98 to 104 atoms): 107 to 175 s each on 16 vCPUs (Intel Xeon).", "RPBE single point on a slab in our DFT code, with a search for lower electronic states, 2 runs (98 to 104 atoms): 36 to 76 s each on 16 vCPUs (AMD EPYC, Intel Xeon).", "rev-vdW-DF2 force constants of an adsorbate by finite differences in our DFT code (104 atoms): 1,259 s on 16 vCPUs (Intel Xeon)."]}